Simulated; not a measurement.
{"formula": "ZrV4W", "space_group": "F-43m", "property": "electric field gradients and quadrupole couplings", "method": {"name": "r²SCAN", "program": "dft", "known_error": "In our tests on 74 crystals, none a known magnet or with a U, 83 quadrupole couplings lay typically 10% from the measured ones, but small ones can be far off, and in four salts with nearly degenerate d orbitals Fe's Mössbauer splittings were mostly 1.6 to 3 times too large."}, "notes": ["The gradients are for atoms at rest. Vzz is the tensor's principal value of largest size. A coupling is the size of eQVzz/h, for the isotope's tabulated quadrupole moment Q (Stone, IAEA, INDC(NDS)-0833, 2021).", "Spin–orbit coupling is left out, which can move the gradients at and beside W. In our tests it moved some heavy elements' by next to nothing, and Bi's in Bi₂Se₃ by over half.", "The gradients are those of the magnetic state, whose order, uneven filling of the orbitals or slight distortion can give a site a gradient or an asymmetry that the structure's symmetry forbids. Where it makes a site's atoms differ, the largest is given. An NQR line leaves out the hyperfine field of that order, which would split it."], "caution": "The crystal's structure or ground state is in some doubt; see the notes after the results.", "values": {"sites": {"Zr": {"Vzz_1e21_V_per_m2": 0.0}, "V": {"Vzz_1e21_V_per_m2": 2.26, "asymmetry": 0.0, "Vzz_axis": "along ⟨111⟩", "isotope": "51V", "quadrupole_coupling_size_MHz": 2.84, "highest_NQR_line_MHz": 0.61}, "W": {"Vzz_1e21_V_per_m2": 0.0}}}, "structure": {"cell": {"a": 7.142}, "sites": [["Zr", "4a", 0, 0, 0], ["V", "16e", 0.6252, 0.6252, 0.6252], ["W", "4c", 0.25, 0.25, 0.25]], "relaxed_in": "r²SCAN", "starting_structure": "a calculated one from the Alexandria database"}, "ground_state": {"method": "r²SCAN", "program": "dft", "energy_above_hull_meV_per_atom": 60, "magnetic_order": "ferromagnetic", "kind_of_order_is_decided_in_this_method": false}, "notes_on_the_results": {"notes": ["Among the atoms of V, Vzz lies along 4 different directions.", "By Löwdin's projections, V's d orbitals hold 4.02 electrons, and dxy + dx²−y² − (dxz + dyz)/2 − dz² is −0.21, with z along the axis of Vzz. These counts move charge from anions to cations, so they compare only between sites with like neighbours, and to about 0.03 electron. A positive imbalance makes Vzz more positive, but uneven p orbitals, which aren't counted, often outweigh it.", "The remaining notes are on the crystal's structure and ground state.", "DFT often gives a metal weak moments that the real one lacks, so this one's may not be real."]}, "run_times": {"this_property": ["r²SCAN single point with electric field gradients (6 atoms, 16×16×16 k-mesh, spin-polarised): 19 s on 16 vCPUs (AMD EPYC).", "r²SCAN single point with electric field gradients (6 atoms, 13×13×13 k-mesh, spin-polarised): 79 s on 4 vCPUs (AMD EPYC).", "r²SCAN single point (6 atoms, 1,024 k-points, spin-polarised): 45 s on 4 vCPUs (AMD EPYC).", "Together these used 13 vCPU-minutes."]}}